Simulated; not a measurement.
{"formula": "KNa2InCl4", "space_group": "P2/m", "property": "effective masses", "method": {"name": "r²SCAN+rVV10 without spin–orbit coupling or phonons, as the bare bands' conductivity masses, averaged over each edge's carriers at 300 K", "program": "The DFT code and BoltzTraP2 26.3.1", "known_error": "In our tests against HSE06 with spin–orbit coupling, r²SCAN's mean masses were 8% off for the electrons of 12 semiconductors and 13% off for the holes of nine, which were mostly too light."}, "notes": ["A carrier's mass is the harmonic mean over directions.", "The distance to the next band is the least at one k-point, among the states within 0.1 eV of the edge.", "Spin–orbit coupling on its heavy atoms can change the masses markedly.", "Coordinates of k are in the reciprocal axes of the conventional cell.", "The remaining notes are on the crystal's structure and ground state.", "The gap of a halide in r²SCAN+rVV10 is typically 25 to 35% too narrow, by our tests."], "values": {"electron_mass_mₑ": 0.83, "electron_masses_by_direction_mₑ": {"along b": 0.58, "at 9° from [101]": 0.63, "at 12° from [10−1]": 3.1}, "electron_density_of_states_mass_mₑ": 1.0, "effective_density_of_conduction_states_at_300_K_per_cm3": 2.5e+19, "conduction_bottom_at": "zone-boundary point k = (0.5, 0.5, −0.5)", "distance_to_the_next_conduction_band_eV": 1.03, "hole_mass_mₑ": 1.9, "hole_masses_by_direction_mₑ": {"at 2° from the normal to the ab plane": 0.93, "at 2° from a": 3.8, "along b": 4.7}, "hole_density_of_states_mass_mₑ": 4.8, "effective_density_of_valence_states_at_300_K_per_cm3": 2.6e+20, "valence_top_at": "zone-boundary point k = (0, 0.5, 0)", "distance_to_the_next_valence_band_eV": 1.81}, "structure": {"cell": {"a": 7.133, "b": 4.109, "c": 7.47, "beta": 108.42}, "sites": [["K", "1a", 0, 0, 0], ["Na", "1f", 0, 0.5, 0.5], ["Na", "1g", 0.5, 0, 0.5], ["In", "1e", 0.5, 0.5, 0], ["Cl", "2m", 0.2347, 0, 0.7135], ["Cl", "2n", 0.258, 0.5, 0.2814]], "relaxed_in": "r²SCAN+rVV10", "starting_structure": "a calculated one from the Alexandria database"}, "ground_state": {"method": "r²SCAN+rVV10", "program": "dft", "energy_above_hull_meV_per_atom": 57, "magnetic_order": "none"}, "run_times": {"this_property": ["r²SCAN+rVV10 single point with band energies, 5 runs (8 atoms, 50 k-points): from 6 s (bands at 78 k-points) to 13 s (bands at 320 k-points) on 16 vCPUs (Intel Xeon), summing to 47 s.", "BoltzTraP2, band interpolation and Boltzmann transport (8 atoms, 2 bands, 588 irreducible k-points): 7 s on 4 vCPUs (AMD EPYC).", "Together these used 13 vCPU-minutes."]}}